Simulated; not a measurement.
{"formula": "Ba3Au4Sb4", "space_group": "C2/m", "property": "electric field gradients and quadrupole couplings", "method": {"name": "r²SCAN+rVV10", "program": "dft", "known_error": "These runs use's own PAW data, which differ from the ground state's."}, "notes": ["The gradients are for atoms at rest. Vzz is the tensor's principal value of largest size. A coupling is the size of eQVzz/h, for the isotope's tabulated quadrupole moment Q (Stone, IAEA, INDC(NDS)-0833, 2021). A site's number counts its element's sites in the structure's order.", "Spin–orbit coupling is left out, which can move the gradients at and beside Au and Sb. In our tests it moved some heavy elements' by next to nothing, and Bi's in Bi₂Se₃ by over half."], "caution": "Some of these results are doubtful; see the notes after them.", "structure": {"cell": {"a": 27.88, "b": 4.76, "c": 4.861, "beta": 99.57}, "sites": [["Ba", "2a", 0, 0, 0], ["Ba", "4i", 0.3483, 0, 0.8643], ["Au", "4i", 0.0995, 0, 0.606], ["Au", "4i", 0.2525, 0, 0.194], ["Sb", "4i", 0.1977, 0, 0.6431], ["Sb", "4i", 0.4469, 0, 0.4626]], "relaxed_in": "r²SCAN+rVV10", "starting_structure": "a calculated one from the Alexandria database"}, "values": {"sites": {"Ba1": {"Vzz_1e21_V_per_m2": -1.03, "asymmetry": 0.3, "isotope": "137Ba", "quadrupole_coupling_size_MHz": 5.86, "highest_NQR_line_MHz": 2.98}, "Ba2": {"Vzz_1e21_V_per_m2": 2.19, "asymmetry": 0.89, "isotope": "137Ba", "quadrupole_coupling_size_MHz": 12.5, "highest_NQR_line_MHz": 7.05}, "Au1": {"Vzz_1e21_V_per_m2": 32.6, "asymmetry": 0.1, "Vzz_axis": "along c", "isotope": "197Au", "quadrupole_coupling_size_MHz": 432, "highest_NQR_line_MHz": 216}, "Au2": {"Vzz_1e21_V_per_m2": 5.48, "asymmetry": 0.19, "Vzz_axis": "towards a neighbouring Sb", "isotope": "197Au", "quadrupole_coupling_size_MHz": 72.5, "highest_NQR_line_MHz": 36.5}, "Sb1": {"Vzz_1e21_V_per_m2": 9.87, "asymmetry": 0.66, "isotope": "121Sb", "quadrupole_coupling_size_MHz": 130, "highest_NQR_line_MHz": 36.3}, "Sb2": {"Vzz_1e21_V_per_m2": -33.2, "asymmetry": 0.97, "isotope": "121Sb", "quadrupole_coupling_size_MHz": 436, "highest_NQR_line_MHz": 116}}}, "ground_state": {"method": "r²SCAN+rVV10", "program": "dft", "energy_above_hull_meV_per_atom": 43, "magnetic_order": "none"}, "notes_on_the_results": {"notes": ["By Löwdin's projections in the DFT code, Au1's d orbitals hold 9.68 electrons, and dxy + dx²−y² − (dxz + dyz)/2 − dz² is −0.06, with z along the axis of Vzz; Au2's d orbitals hold 9.70 electrons, and dxy + dx²−y² − (dxz + dyz)/2 − dz² is −0.03, with z along the axis of Vzz. These counts move charge from anions to cations, so they compare only between sites with like neighbours, and to about 0.03 electron. A positive imbalance makes Vzz more positive, but uneven p orbitals, which aren't counted, often outweigh it.", "The gradient at Au1 and Au2 is less sure than the known error says. Those of linear gold(I) were 11 to 38% too small, and those of square-planar gold(III) up to 1.9 mm/s off, most of all where the measured one is near zero.", "At Ba1, Ba2, Sb1 and Sb2, a coarser mesh of k-points may change the gradient by up to a quarter, or by 0.04 × 10²¹ V/m² where it is small.", "Where the asymmetry is near 1, Vzz's sign and axis say little."]}, "run_times": {"this_property": ["r²SCAN+rVV10 single point with electric field gradients (11 atoms, 675 k-points): 93 s on 16 vCPUs (Intel Xeon).", "r²SCAN+rVV10 single point with electric field gradients on a coarser k-mesh as a check (11 atoms, 288 k-points): 80 s on 4 vCPUs (Intel Xeon).", "r²SCAN+rVV10 single point (11 atoms, 288 k-points): 31 s on 16 vCPUs (Intel Xeon).", "Together these used 38 vCPU-minutes."]}}